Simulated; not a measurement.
{"formula": "Ta2VPd9", "space_group": "P4/mmm", "property": "orbital make-up of the electronic states", "method": {"name": "r²SCAN, with Löwdin's projections of the states", "program": "our DFT code", "known_error": "In our tests on 61 crystals, our DFT code and VASP agreed within 0.05 eV on a centre and 1 point on a share nine times in ten, but another choice of orbitals often changes a share by 10 to 60% of itself, and typically moves a centre by 0.1 eV, or by 0.3 for an early metal's d and 0.7 for a metal's p."}, "notes": ["Our DFT code projects the states on free atoms' orbitals, made orthogonal by Löwdin's method, and our own script averages over energy, so counts and shares are approximate.", "A shell's centre is the mean energy of the middle 80% of its filled states, over all its element's atoms, and its marks are the means around their 10% and 90% points. Its count includes its share of the bonds, so a formally empty shell has one too.", "Energies are from the Fermi level, and states are counted down to −12 eV, or −17 for Ta 5d and V 3d. A shell may have gaps between its marks, so its centre is a mean and needn't be a level. Weight in a distant band can pull a mark far out, and the centre too.", "Densities of states are of both spins, and are converged to about 5%, except beside narrow peaks and in dips. Those at the Fermi level are averaged over about 0.1 eV, so beside a steep edge they take in its tail.", "The rest of the states lies in shells that aren't named, such as most elements' outer s, or in no orbital, as between the atoms. Most metals' empty p shells aren't projected on, so their neighbours' counts and shares take in part of that weight.", "These states are calculated without spin–orbit coupling, which would split Ta 5d.", "The remaining notes are on the crystal's structure and ground state.", "r²SCAN can give a metal moments that are too large, or that the real one lacks, and can choose the wrong order."], "values": {"filled_shells": {"Ta 5d": {"electrons_per_atom": 3.7, "centre_eV": -3.99, "lower_mark_eV": -6.2, "upper_mark_eV": -1.0}, "V 3d": {"electrons_per_atom": 3.6, "centre_eV": -1.76, "lower_mark_eV": -4.7, "upper_mark_eV": -0.4}, "Pd 4d": {"electrons_per_atom": 9.2, "centre_eV": -3.96, "lower_mark_eV": -5.9, "upper_mark_eV": -1.9}}, "states_at_the_fermi_level_per_eV_per_atom": 0.22, "mean_states_per_eV_per_atom_in_ranges_from_the_fermi_level": {"−1.5 to 0 eV": 0.47, "−0.3 to 0 eV": 0.2, "0 to 0.3 eV": 0.73, "0 to 1.5 eV": 1.02}, "shares_at_the_fermi_level_percent": {"Ta 5d": 47, "Pd 4d": 23, "V 3d": 3, "the rest": 27}, "states_at_the_fermi_level_per_eV_per_atom_of_its_element": {"Ta 5d": 0.61, "V 3d": 0.091, "Pd 4d": 0.068}}, "structure": {"cell": {"a": 3.936, "c": 11.751}, "sites": [["Ta", "2g", 0, 0, 0.3262], ["V", "1a", 0, 0, 0], ["Pd", "1c", 0.5, 0.5, 0], ["Pd", "2e", 0, 0.5, 0.5], ["Pd", "2h", 0.5, 0.5, 0.3369], ["Pd", "4i", 0, 0.5, 0.1703]], "relaxed_in": "r²SCAN", "starting_structure": "a calculated one from the Alexandria database"}, "ground_state": {"method": "r²SCAN", "program": "our DFT code", "energy_above_hull_meV_per_atom": 41, "magnetic_order": "antiferromagnetic"}, "notes_on_the_results": {"notes": ["Within 1.5 eV of the Fermi level the density of states, per eV and atom and averaged over about 0.1 eV, is highest (1.47) at +0.45 eV. It stays above half of that from +0.18 to +1.08 eV. Within 1.5 eV of the Fermi level it is lowest (0.17) at −0.85 eV."]}, "run_times": {"this_property": ["Our DFT code, r²SCAN single point with density of states, with its SCF unconverged (24 atoms, 7×7×7 k-mesh, 12×12×12 k-mesh for the density of states, spin-polarised): 7.0 min on 16 vCPUs (Intel Xeon).", "Our DFT code, r²SCAN single point with density of states (24 atoms, 7×7×7 k-mesh, 12×12×12 k-mesh for the density of states, spin-polarised): 6.3 min on 32 vCPUs (Intel Xeon).", "Together these used 5.2 vCPU-hours."]}}